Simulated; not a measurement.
{"formula": "GaTi2V2S8", "space_group": "Imm2", "property": "band gap", "method": {"name": "HSE06, without phonons or spin–orbit coupling", "program": "dft", "known_error": "In our tests on 44 magnetic insulators of 3d metals, HSE06 missed the measured gap, mostly an edge of absorption, by 0.7 eV on average, and was usually too wide."}, "notes": ["Whether the gap is direct is judged in the zone of the magnetic cell, which is twice as large as the crystal's primitive cell and folds its bands.", "HSE06 can open a false gap in a magnetic chalcogenide, pnictide or intermetallic compound of V, Cr, Fe, Co or Ni that is really a metal, or make a real gap far too wide: in one of our tests three times the measured one.", "The remaining notes are on the crystal's structure and ground state.", "r²SCAN can give a metal moments that are too large, or that the real one lacks, and can choose the wrong order."], "caution": "The crystal's structure or ground state is in some doubt; see the notes after the results.", "structure": {"cell": {"a": 6.979, "b": 7.026, "c": 9.966}, "sites": [["Ga", "2a", 0, 0, 0], ["Ti", "4d", 0, 0.2281, 0.3858], ["V", "4c", 0.2188, 0, 0.6064], ["S", "4c", 0.244, 0, 0.3669], ["S", "4c", 0.2599, 0, 0.858], ["S", "4d", 0, 0.2558, 0.6171], ["S", "4d", 0, 0.2737, 0.1262]], "relaxed_in": "r²SCAN", "starting_structure": "a calculated one from the Materials Project"}, "values": {"band_gap_eV": 0.88, "gap_type": "indirect", "least_direct_gap_eV": 0.95}, "ground_state": {"method": "r²SCAN", "program": "dft", "energy_above_hull_meV_per_atom": 0, "band_gap_eV": 0.0, "magnetic_order": "antiferromagnetic"}, "notes_on_the_results": {"notes": ["The structure was relaxed as a metal's, since r²SCAN leaves it no gap.", "The remaining notes are on the crystal's structure and ground state.", "The ground state's bands, in r²SCAN, touch or overlap only slightly, and that functional can close a real gap."]}, "run_times": {"this_property": ["HSE06 single point with band energies, 3 runs (26 atoms, 32 k-points, spin-polarised): from 53 s (bands at 1 k-point) to 88 s (bands at 4 k-points) on 32 vCPUs, summing to 3.5 min.", "PBEsol+U single point, 2 runs (26 atoms, 8 k-points, spin-polarised): 12 to 14 s each on 4 vCPUs (AMD EPYC).", "PBEsol+U search for the lowest filling of the orbitals (26 atoms, 8 k-points, spin-polarised, light settings): 76 s on 4 vCPUs (AMD EPYC).", "Together these used 2.0 vCPU-hours."]}}